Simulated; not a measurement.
{"material": "amorphous SiO₂/largely crystalline HfO₂ with an oxide layer of 75% Dy and 25% Sn", "family": "dipole layers between amorphous silica and largely crystalline hafnia", "design": {"dopant": "Dy", "codopant": "Sn", "share": 25}, "added_cations_1e14_per_cm2": {"Dy": 5.44, "Sn": 1.81}, "method": "Learned potentials made this structure. NEP89 quenched the two films, and PET-MAD relaxed them, and then, with every mass set to 25 u, melted the middle of the stack at 5000 K, held it at 3200 K for 4.5 ps, cooled it to 1400 K in 9 ps and then to 100 K, and relaxed it. r²SCAN in our DFT code at 500 eV (PAW, Γ point, dipole correction) then relaxed it for up to 12 steps, towards 0.12 eV/Å. Atoms tagged 0 stayed where the potentials put them, and those tagged 2 moved as one body. The undoped stacks' and crystalline oxides' values were calculated beforehand in our DFT code, with the same PAW files. A threshold shift is the vacuum step of a blank, which is the same stack with a layer of HfO₂, less this stack's. The learned potential is poor for open 4f shells, so it melted Y in place of Dy, and only the DFT relaxation tells the two apart. There Dy is trivalent, with its 4f electrons held in the core, so their levels are left out of the gap.", "check_against_measurements": "This method missed its check: for six elements, differences between mean shifts were 0.32 V off, where 0.25 was allowed and predicting no change gives 0.44. That supports a large change's direction, and not its size. The other quantities are unchecked. Measured with Dy alone, in other stacks: about −0.25 V from a 1 nm cap, of which an unknown share reached the interface (Van Elshocht et al., Journal of Vacuum Science and Technology B 27, 209, 2009). No measured shift was compared for Sn.", "limits": "There is no silicon channel, gate metal or fixed charge, and the layer was put at the interface by hand. The potentials have no explicit long-range electrostatics. PET-MAD's energies favour large dipoles more than r²SCAN's do, so it probably exaggerates differences between layers. The slab's free faces can set its gap. The melt's height is fixed by an assumed volume for each oxide, which the added thickness mostly repeats.", "note": "This is one small glass. Its step scatters from glass to glass by 0.6 to 1.2 V, depending on the layer, so only the mean of many is a prediction. A state's shares are as our DFT code divides it among the atoms, and another division would give other shares.", "caution": "Some of these results are doubtful; see the notes after them.", "zero_of_the_shifts": "The blank only adds HfO₂ to HfO₂, which should shift nothing, yet its vacuum step lies 0.26 ± 0.05 V from that of the stack with no layer, for an unknown cause. So the zero of these shifts is unsure by about that much, and those from the blank were mostly more negative than the measured ones. This layer's mean shift is negative from the blank and positive from the stack with no layer, so the calculation doesn't show which way it moves a threshold.", "threshold_shift_of_all_cells_V": {"mean": -0.245, "standard_error": 0.073, "cells": 123, "mean_from_the_stack_with_no_layer": 0.01}, "r2SCAN": {"vacuum_step_hafnia_less_silica_eV": -2.145, "slab_gap_eV": 2.043, "highest_filled_state_shares": {"Si": 0.03, "O": 0.94, "Hf": 0.0, "Sn": 0.0, "Dy": 0.02}, "lowest_empty_state_shares": {"Si": 0.02, "O": 0.5, "Hf": 0.03, "Sn": 0.44, "Dy": 0.01}, "threshold_shift_V": 0.304, "largest_force_left_eV_per_angstrom": 2.958, "dopants": {"Dy": {"effective_coordination_number": 5.1, "oxygen_bond_angstrom": 2.228, "share_of_its_oxygens_on_Si": 0.38, "share_of_its_oxygens_on_Hf": 0.62}, "Sn": {"effective_coordination_number": 4.32, "oxygen_bond_angstrom": 1.981, "share_of_its_oxygens_on_Si": 0.67, "share_of_its_oxygens_on_Hf": 0.22}}, "Si_O_Si_bridges": 41, "oxygens_on_one_Si": 14, "O_O_bonds": 0}, "structure_from_the_learned_potentials": {"cell_angstrom": [10.5, 10.5, 29.0], "elements": "Si O O O O Si Si O O O Si O Si O O Si Si O Si Si O O O O O O O Si O O Si O O O O O O O Si O Si Si O O Si O Si O O O O Si O O O O Si O O O Si O O Si O O Si O O Si Si Si O O O O Hf O O Hf Hf O O O O O Hf O O O O O Hf O O O Hf O O O O O O Hf O O Hf Hf Hf O O O O O Hf O O Hf Hf Hf O O Hf O O Hf O O O O Hf Hf O O Hf O Hf O Hf Hf O Hf Hf O Sn O O Dy O Sn Dy O Dy O O Dy Dy O O O O O Dy O O", "tags": "111110100100100011010101010011010011110010011010100100100001111001011011112111211211121112121122212211112122121221111112222221212122112222122222111111111111111111111", "positions_angstrom": [[0.088, 4.757, 10.675], [7.598, 4.47, 13.021], [0.319, 10.079, 12.03], [2.883, 10.482, 11.41], [0.302, 4.401, 12.246], [1.683, 9.349, 5.763], [9.155, 6.92, 9.422], [3.358, 4.165, 8.359], [4.925, 0.256, 5.521], [8.389, 8.223, 9.922], [9.61, 0.079, 5.948], [5.833, 0.377, 7.988], [3.068, 1.578, 11.322], [0.012, 7.313, 8.64], [5.95, 8.423, 5.191], [5.747, 9.278, 8.257], [8.569, 2.647, 9.787], [1.649, 2.28, 11.703], [7.364, 8.308, 6.036], [6.709, 3.8, 11.881], [2.105, 6.207, 7.607], [4.023, 8.654, 17.002], [8.967, 1.576, 5.77], [5.32, 10.323, 13.39], [4.511, 8.769, 7.312], [5.812, 9.074, 9.837], [7.072, 8.589, 7.619], [4.584, 9.181, 5.718], [8.765, 1.31, 10.581], [1.8, 8.121, 11.164], [1.116, 0.447, 8.068], [4.064, 1.989, 12.528], [8.209, 4.13, 6.46], [3.106, 8.949, 5.04], [1.72, 3.274, 14.229], [6.406, 6.822, 10.865], [7.401, 3.594, 10.418], [0.291, 7.764, 16.526], [8.014, 2.541, 6.692], [8.266, 6.064, 8.36], [10.405, 6.905, 15.16], [0.682, 6.831, 7.235], [0.907, 7.991, 6.157], [5.118, 0.272, 18.459], [6.98, 8.328, 10.722], [1.533, 2.036, 8.053], [5.389, 1.458, 13.304], [8.243, 2.182, 8.263], [1.494, 5.146, 9.975], [2.145, 10.183, 7.075], [6.48, 2.259, 6.284], [1.485, 9.706, 11.025], [10.131, 0.107, 7.505], [10.202, 5.732, 6.579], [6.556, 2.214, 12.463], [7.892, 6.78, 5.866], [8.597, 5.654, 6.81], [3.987, 2.076, 7.093], [8.492, 9.428, 5.628], [9.583, 6.02, 10.682], [0.816, 2.976, 12.888], [3.924, 6.166, 9.766], [9.935, 3.565, 9.8], [5.31, 1.259, 6.725], [0.48, 10.253, 5.069], [3.477, 2.009, 9.795], [3.064, 2.584, 8.291], [1.2, 10.239, 9.501], [7.529, 3.391, 16.346], [2.675, 5.5, 8.926], [4.912, 6.16, 11.112], [2.193, 4.738, 14.739], [6.432, 10.009, 16.423], [7.11, 0.174, 20.281], [1.824, 9.315, 22.146], [8.748, 5.309, 18.26], [1.016, 1.416, 16.519], [2.598, 5.566, 13.455], [8.823, 9.315, 22.145], [7.226, 1.304, 15.966], [1.825, 6.715, 19.862], [3.575, 8.989, 23.959], [3.585, 5.338, 20.279], [1.961, 8.165, 18.37], [10.45, 0.131, 20.153], [1.82, 1.343, 21.945], [6.992, 4.152, 18.155], [10.431, 2.638, 19.544], [10.231, 2.968, 16.27], [5.323, 4.064, 22.145], [5.463, 5.489, 18.161], [8.824, 4.067, 22.148], [6.971, 9.678, 18.347], [1.912, 0.139, 18.287], [3.573, 1.296, 23.899], [0.072, 6.548, 23.909], [3.575, 10.428, 22.428], [8.589, 8.414, 18.579], [7.074, 6.547, 23.904], [1.825, 4.067, 22.143], [3.548, 7.833, 20.213], [7.26, 2.902, 19.807], [3.476, 0.195, 20.395], [5.319, 1.71, 19.775], [0.076, 3.737, 23.958], [0.101, 7.848, 19.941], [5.323, 7.843, 23.535], [0.073, 10.43, 22.429], [5.216, 6.57, 19.876], [7.072, 3.738, 23.96], [5.434, 2.835, 18.051], [0.073, 8.991, 23.958], [8.821, 1.344, 21.948], [1.883, 2.689, 17.903], [1.801, 1.547, 19.734], [3.536, 2.648, 19.892], [10.182, 0.024, 16.923], [8.807, 1.488, 19.803], [8.964, 6.638, 19.783], [8.823, 7.844, 23.535], [8.825, 6.595, 21.951], [3.575, 6.547, 23.907], [5.323, 2.592, 23.534], [5.321, 1.342, 21.948], [0.073, 1.297, 23.901], [3.675, 9.321, 18.852], [7.072, 8.988, 23.959], [8.948, 6.284, 15.106], [5.321, 6.59, 21.951], [2.425, 0.78, 15.413], [8.824, 2.592, 23.534], [1.823, 7.844, 23.538], [0.08, 5.387, 20.282], [7.087, 5.763, 20.307], [0.074, 5.182, 22.436], [5.324, 9.314, 22.143], [3.574, 5.181, 22.433], [7.074, 1.296, 23.905], [0.154, 9.131, 18.225], [7.074, 5.179, 22.433], [1.822, 6.595, 21.954], [1.824, 2.592, 23.531], [7.075, 10.43, 22.431], [3.573, 3.738, 23.958], [6.829, 8.902, 14.013], [7.992, 0.339, 14.448], [5.727, 8.319, 19.112], [9.005, 0.475, 12.436], [1.928, 5.592, 18.189], [2.418, 7.465, 12.929], [3.629, 4.077, 18.084], [5.308, 4.624, 11.575], [2.572, 7.158, 16.443], [7.414, 9.184, 12.026], [3.25, 4.848, 15.952], [8.91, 4.172, 14.657], [4.127, 10.086, 15.365], [4.275, 7.148, 12.194], [0.857, 5.492, 15.461], [5.513, 1.77, 14.925], [7.993, 0.99, 17.979], [3.121, 8.293, 14.589], [0.184, 4.246, 17.973], [0.539, 7.558, 13.848], [9.962, 2.298, 13.416]]}, "structure_after_r2SCAN": {"cell_angstrom": [10.5, 10.5, 29.0], "elements": "Si O O O O Si Si O O O Si O Si O O Si Si O Si Si O O O O O O O Si O O Si O O O O O O O Si O Si Si O O Si O Si O O O O Si O O O O Si O O O Si O O Si O O Si O O Si Si Si O O O O Hf O O Hf Hf O O O O O Hf O O O O O Hf O O O Hf O O O O O O Hf O O Hf Hf Hf O O O O O Hf O O Hf Hf Hf O O Hf O O Hf O O O O Hf Hf O O Hf O Hf O Hf Hf O Hf Hf O Sn O O Dy O Sn Dy O Dy O O Dy Dy O O O O O Dy O O", "tags": "111110100100100011010101010011010011110010011010100100100001111001011011112111211211121112121122212211112122121221111112222221212122112222122222111111111111111111111", "positions_angstrom": [[0.072, 4.726, 10.613], [7.371, 4.344, 12.748], [0.647, 9.95, 12.173], [3.057, 10.492, 11.257], [-0.122, 4.07, 12.143], [1.683, 9.349, 5.763], [9.168, 6.899, 9.414], [3.358, 4.165, 8.359], [4.925, 0.256, 5.521], [8.37, 8.185, 9.966], [9.61, 0.079, 5.948], [5.833, 0.377, 7.988], [3.102, 1.603, 11.324], [0.012, 7.313, 8.64], [5.95, 8.423, 5.191], [5.747, 9.278, 8.257], [8.677, 2.694, 9.706], [1.644, 2.218, 11.709], [7.364, 8.308, 6.036], [6.567, 3.644, 11.576], [2.105, 6.207, 7.607], [3.547, 8.7, 16.667], [8.967, 1.576, 5.77], [5.24, 10.263, 13.173], [4.511, 8.769, 7.312], [5.823, 9.018, 9.853], [7.072, 8.589, 7.619], [4.584, 9.181, 5.718], [9.072, 1.458, 10.604], [1.979, 8.129, 10.834], [1.116, 0.447, 8.068], [4.018, 1.961, 12.634], [8.209, 4.13, 6.46], [3.106, 8.949, 5.04], [1.385, 3.295, 14.215], [6.378, 6.647, 10.756], [7.424, 3.59, 10.232], [-0.27, 8.048, 16.07], [8.014, 2.541, 6.692], [8.266, 6.064, 8.36], [9.951, 7.265, 14.662], [0.682, 6.831, 7.235], [0.907, 7.991, 6.157], [4.542, 0.399, 17.766], [6.918, 8.148, 10.683], [1.533, 2.036, 8.053], [5.45, 1.422, 13.181], [8.243, 2.182, 8.263], [1.544, 5.14, 10.07], [2.145, 10.183, 7.075], [6.48, 2.259, 6.284], [1.649, 9.716, 10.944], [10.131, 0.107, 7.505], [10.202, 5.732, 6.579], [6.462, 2.062, 12.092], [7.892, 6.78, 5.866], [8.597, 5.654, 6.81], [3.987, 2.076, 7.093], [8.492, 9.428, 5.628], [9.623, 6.034, 10.701], [0.607, 2.75, 12.82], [3.917, 6.227, 9.679], [9.967, 3.696, 9.53], [5.31, 1.259, 6.725], [0.48, 10.253, 5.069], [3.504, 2.086, 9.821], [3.064, 2.584, 8.291], [1.131, 10.326, 9.531], [7.116, 3.604, 16.066], [2.675, 5.5, 8.926], [4.87, 6.024, 10.995], [1.61, 4.917, 14.401], [6.306, 9.355, 15.838], [6.446, 0.311, 19.775], [1.18, 9.401, 21.648], [8.153, 5.529, 17.744], [0.636, 1.559, 15.879], [2.01, 5.501, 12.977], [8.179, 9.401, 21.647], [7.788, 1.613, 15.679], [1.161, 6.876, 19.378], [2.93, 9.075, 23.461], [2.929, 5.453, 19.764], [1.342, 8.392, 17.942], [9.834, 0.209, 19.606], [1.176, 1.429, 21.447], [6.364, 4.373, 17.704], [9.82, 2.717, 19.087], [9.444, 2.926, 15.762], [4.679, 4.15, 21.647], [4.797, 5.716, 17.666], [8.18, 4.153, 21.65], [6.352, 9.694, 17.886], [1.347, 0.353, 17.745], [2.929, 1.382, 23.401], [-0.572, 6.634, 23.411], [2.931, 10.514, 21.93], [7.992, 8.551, 18.109], [6.43, 6.633, 23.406], [1.181, 4.153, 21.645], [2.909, 7.939, 19.757], [6.726, 3.008, 19.268], [2.93, 0.357, 19.884], [4.696, 1.789, 19.233], [-0.568, 3.823, 23.46], [-0.524, 7.995, 19.445], [4.679, 7.929, 23.037], [-0.572, 10.516, 21.931], [4.568, 6.693, 19.404], [6.428, 3.824, 23.462], [4.761, 3.087, 17.705], [-0.571, 9.077, 23.46], [8.177, 1.43, 21.45], [1.212, 2.889, 17.321], [1.179, 1.688, 19.244], [2.866, 2.769, 19.379], [9.643, 0.342, 16.433], [8.156, 1.594, 19.377], [8.331, 6.783, 19.296], [8.179, 7.93, 23.037], [8.181, 6.681, 21.453], [2.931, 6.633, 23.409], [4.679, 2.678, 23.036], [4.677, 1.428, 21.45], [-0.571, 1.383, 23.403], [3.084, 9.445, 18.421], [6.428, 9.074, 23.461], [8.416, 6.88, 14.35], [4.677, 6.676, 21.453], [2.006, 0.593, 14.928], [8.18, 2.678, 23.036], [1.178, 7.93, 23.04], [-0.578, 5.486, 19.766], [6.442, 5.827, 19.767], [-0.57, 5.268, 21.938], [4.68, 9.4, 21.645], [2.93, 5.267, 21.935], [6.43, 1.382, 23.407], [-0.444, 9.407, 17.814], [6.43, 5.265, 21.935], [1.178, 6.681, 21.456], [1.18, 2.678, 23.033], [6.431, 10.516, 21.933], [2.929, 3.824, 23.46], [6.83, 9.222, 13.873], [8.071, 0.124, 14.098], [5.13, 8.493, 18.817], [9.21, 0.162, 12.168], [1.188, 5.754, 17.73], [2.385, 7.456, 12.616], [2.978, 4.298, 17.692], [5.174, 4.441, 11.279], [1.994, 7.405, 16.006], [7.425, 8.845, 12.078], [2.629, 5.19, 15.603], [8.469, 4.648, 14.425], [3.866, 10.152, 15.089], [4.284, 6.885, 12.203], [0.153, 5.65, 14.978], [5.892, 1.643, 14.732], [7.394, 1.006, 17.534], [3.046, 8.334, 14.233], [-0.485, 4.358, 17.668], [0.464, 7.779, 13.538], [9.983, 1.823, 13.532]]}, "notes_on_the_results": {"known_limit": "Where our DFT code holds a lanthanide's 4f shell in the core, it uses pslibrary's PAW files with an added f projector. That projector was set by agreement with VASP, so a repeat in VASP isn't wholly independent. "}, "run_times": ["melt and quench of 2 cells with the learned potential PET-MAD, 64 runs (165 atoms): 2,145 to 5,283 s each on 4 vCPUs (AMD EPYC, Intel Xeon).", "r²SCAN relaxation in our DFT code, 126 runs (165 atoms): 118 to 1,327 s each on 16 vCPUs (AMD EPYC, Intel Xeon).", "HSE06 single point in our DFT code, 4 runs (165 atoms): 868 to 1,175 s each on 16 vCPUs (AMD EPYC, Intel Xeon)."]}